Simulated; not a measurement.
{"formula": "Y6Sn2BiTe3", "space_group": "C2/m", "property": "electric field gradients and quadrupole couplings", "method": {"name": "r²SCAN+rVV10", "program": "dft", "known_error": "In our tests on 74 crystals, 83 quadrupole couplings of various elements lay typically 10% from the measured ones, and within 25% four times in five, though small ones can be far off."}, "notes": ["The gradients are for atoms at rest. Vzz is the tensor's principal value of largest size. A coupling is the size of eQVzz/h, for the isotope's tabulated quadrupole moment Q (Stone, IAEA, INDC(NDS)-0833, 2021, and for Bi arXiv:2503.19488). A site's number counts its element's sites in the structure's order. The gradients are calculated with harder PAW data than usual, which can change the gradients at elements other than Bi by about a tenth.", "Spin–orbit coupling is left out, which can move the gradients at and beside Sn, Bi and Te. In our tests it moved some heavy elements' by next to nothing, and Bi's in Bi₂Se₃ by over half."], "caution": "Some of these results are doubtful; see the notes after them.", "values": {"sites": {"Y1": {"Vzz_1e21_V_per_m2": 1.77, "asymmetry": 0.4}, "Y2": {"Vzz_1e21_V_per_m2": 0.76, "asymmetry": 0.05}, "Y3": {"Vzz_1e21_V_per_m2": -1.7, "asymmetry": 0.11}, "Sn": {"Vzz_1e21_V_per_m2": 1.3, "asymmetry": 0.04}, "Bi": {"Vzz_1e21_V_per_m2": 4.17, "asymmetry": 0.14, "Vzz_axis": "at 57° to its shortest bond (to Y)", "isotope": "209Bi", "quadrupole_coupling_size_MHz": 42.5, "highest_NQR_line_MHz": 7.08}, "Te1": {"Vzz_1e21_V_per_m2": -2.72, "asymmetry": 0.04}, "Te2": {"Vzz_1e21_V_per_m2": -3.04, "asymmetry": 0.08}}}, "structure": {"cell": {"a": 19.141, "b": 4.39, "c": 8.785, "beta": 103.16}, "sites": [["Y", "4i", 0.1669, 0, 0.0959], ["Y", "4i", 0.1702, 0, 0.5753], ["Y", "4i", 0.4946, 0, 0.7501], ["Sn", "4i", 0.3332, 0, 0.6665], ["Bi", "2a", 0, 0, 0], ["Te", "2c", 0, 0, 0.5], ["Te", "4i", 0.3353, 0, 0.1661]], "relaxed_in": "r²SCAN+rVV10", "starting_structure": "a calculated one from the Alexandria database"}, "ground_state": {"method": "r²SCAN+rVV10", "program": "dft", "energy_above_hull_meV_per_atom": 3, "magnetic_order": "none"}, "notes_on_the_results": {"notes": ["At Bi, a coarser mesh of k-points changes the gradient by 11%.", "By Löwdin's projections, Bi's p orbital along the axis of Vzz holds 1.34 electrons, and the two across it 1.32 each on average. These counts move charge from anions to cations, so they compare only between sites with like neighbours, and to about 0.03 electron. In our tests an imbalance of under 0.2 electron followed the gradient poorly.", "At Y1, Y2, Y3, Sn, Te1 and Te2, a coarser mesh of k-points may change the gradient by up to a quarter, or by 0.04 × 10²¹ V/m² where it is small."]}, "run_times": {"this_property": ["r²SCAN+rVV10 single point with electric field gradients, 2 runs (12 atoms, 800 eV cutoff): 39 s (288 k-points) and 73 s (648 k-points) on 16 vCPUs (AMD EPYC).", "r²SCAN+rVV10 single point (12 atoms, 288 k-points): 27 s on 16 vCPUs (AMD EPYC).", "Together these used 37 vCPU-minutes."]}}